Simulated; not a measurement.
{"formula": "PtO(PO4)", "space_group": "C2/c", "property": "electric field gradients and quadrupole couplings", "method": {"name": "r²SCAN", "program": "dft", "known_error": "In our tests on 74 crystals, 83 quadrupole couplings of various elements lay typically 10% from the measured ones, and within 25% four times in five, though small ones can be far off."}, "notes": ["The gradients are for atoms at rest. Vzz is the tensor's principal value of largest size. A coupling is the size of eQVzz/h, for the isotope's tabulated quadrupole moment Q (Stone, IAEA, INDC(NDS)-0833, 2021). A site's number counts its element's sites in the structure's order.", "Spin–orbit coupling is left out, which can move the gradients at and beside Pt. In our tests it moved some heavy elements' by next to nothing, and Bi's in Bi₂Se₃ by over half."], "caution": "Some of these results are doubtful; see the notes after them.", "values": {"sites": {"Pt": {"Vzz_1e21_V_per_m2": null}, "P": {"Vzz_1e21_V_per_m2": 0.41, "asymmetry": 0.24}, "O1": {"Vzz_1e21_V_per_m2": -10.0, "asymmetry": 0.83, "Vzz_axis": "along b", "isotope": "17O", "quadrupole_coupling_size_MHz": 6.21, "highest_NQR_line_MHz": 1.69}, "O2": {"Vzz_1e21_V_per_m2": 13.8, "asymmetry": 0.37, "Vzz_axis": "at 28° to its shortest bond (to P)", "isotope": "17O", "quadrupole_coupling_size_MHz": 8.55, "highest_NQR_line_MHz": 2.5}, "O3": {"Vzz_1e21_V_per_m2": 14.0, "asymmetry": 0.42, "Vzz_axis": "at 28° to its shortest bond (to P)", "isotope": "17O", "quadrupole_coupling_size_MHz": 8.64, "highest_NQR_line_MHz": 2.51}}}, "structure": {"cell": {"a": 7.186, "b": 7.204, "c": 7.126, "beta": 119.67}, "sites": [["Pt", "4a", 0, 0, 0], ["P", "4e", 0, 0.3814, 0.25], ["O", "4e", 0, 0.9014, 0.25], ["O", "8f", 0.0173, 0.2665, 0.439], ["O", "8f", 0.1871, 0.479, 0.8341]], "relaxed_in": "r²SCAN", "starting_structure": "a calculated one from the Alexandria database"}, "ground_state": {"method": "r²SCAN", "program": "dft", "energy_above_hull_meV_per_atom": 108, "magnetic_order": "none"}, "notes_on_the_results": {"notes": ["In 10²¹ V/m², Vzz comes out as +20.2 (asymmetry 0.20) at Pt. That isn't given as a value, since it's what is left of large parts that cancel, on which our codes have disagreed.", "By Löwdin's projections, O1's p orbital along the axis of Vzz holds 1.73 electrons, and the two across it 1.48 each on average; O2's p orbital along the axis of Vzz holds 1.47 electrons, and the two across it 1.78 each on average; O3's p orbital along the axis of Vzz holds 1.45 electrons, and the two across it 1.77 each on average. These counts move charge from anions to cations, so they compare only between sites with like neighbours, and to about 0.03 electron. In our tests such counts followed large changes of a gradient, but not always those of about 10%.", "At P, a coarser mesh of k-points may change the gradient by up to a quarter, or by 0.04 × 10²¹ V/m² where it is small.", "Where the asymmetry is near 1, Vzz's sign and axis say little.", "The remaining notes are on the crystal's structure and ground state.", "Spin–orbit coupling takes the ground state's density of states at the Fermi level from 0.22 to 0.12 per eV per atom."]}, "run_times": {"this_property": ["r²SCAN single point with electric field gradients, 2 runs (14 atoms): 10 s (576 k-points) and 12 s (1,215 k-points) on 16 vCPUs (AMD EPYC).", "r²SCAN single point (14 atoms, 576 k-points): 15 s on 16 vCPUs (AMD EPYC).", "Together these used 9.9 vCPU-minutes."]}}